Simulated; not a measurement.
{"formula": "Nb6FeAl", "space_group": "Pm-3", "property": "plasma frequency and Fermi velocity", "method": {"name": "r²SCAN", "program": "The DFT code and BoltzTraP2 26.3.1", "known_error": "In our tests on 28 metals, its plasma frequencies missed the measured ones by 13% in the median and were mostly too high, most of all in the magnets Fe and FeSn, at 1.7 and 2.6 times the measured."}, "notes": ["BoltzTraP2 interpolated the bands from 2128 irreducible k-points. The sums over the Fermi surface are at 300 K, without spin–orbit coupling. The plasma frequency is Drude's, unscreened. All electrons are taken to have one mean free path λ, which isn't calculated. Correlations that make electrons heavier are left out.", "These are the figures of the magnetic order that is given, and can change much with that order.", "The remaining notes are on the crystal's structure and ground state.", "r²SCAN puts the magnetic metals Cr, Fe and Co too low in energy beside many of their compounds, so one that has been made can seem unstable, most of all where that element is among its competing phases.", "r²SCAN can give a metal moments that are too large, or that the real one lacks, and can choose the wrong order."], "values": {"plasma_frequency_eV": 2.97, "rms_fermi_velocity_1e5_m_per_s": 2.73, "resistivity_times_mean_free_path_1e-16_ohm_m2": 16.8}, "structure": {"cell": {"a": 5.14}, "sites": [["Nb", "6f", 0.2437, 0, 0.5], ["Fe", "1a", 0, 0, 0], ["Al", "1b", 0.5, 0.5, 0.5]], "relaxed_in": "r²SCAN", "starting_structure": "a calculated one from the Alexandria database"}, "ground_state": {"method": "r²SCAN", "program": "dft", "energy_above_hull_meV_per_atom": 27, "magnetic_order": "antiferromagnetic"}, "notes_on_the_results": {"notes": ["On their own k-mesh, these sums have 0.77 states per eV and atom at the Fermi level."]}, "run_times": {"this_property": ["r²SCAN single point with band energies, 16 runs (16 atoms, 7×7×7 k-mesh, spin-polarised): from 17 s (bands at 24 k-points) to 89 s (bands at 425 k-points) on 16 vCPUs (AMD EPYC), summing to 14 min.", "BoltzTraP2, band interpolation and Boltzmann transport, 6 runs (16 atoms, 22 bands): from 6 s (24 irreducible k-points) to 70 s (2,128 irreducible k-points) on 4 vCPUs (AMD EPYC), summing to 1.9 min.", "Together these used 3.9 vCPU-hours."]}}